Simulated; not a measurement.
{"series": "On the (111) face of a bixbyite oxide, a metal atom takes 1 SCH₃", "what_changes": "the compound", "about": "These values are gathered from the members' own records, and the series may have further members that aren't given here. A pair of members is compared in the methods that have both. The methods disagree on it if two put it in opposite orders, each by more than any stated margin, and it's otherwise too close to tell if one is within that margin. Signs are counted likewise. A percentage is null where the mean size is within the margin. Agreement between methods doesn't show that they're right.", "quantities": [{"quantity": "the energy to take up the last ligand from its acid, in eV", "methods_and_checks": ["A model of a step in thermal atomic layer etching. Materials and reagents are varied systematically, so this pair needn't be a known or workable etch. Each value is the energy of its equation's right side less the left, so a large positive one is a very unfavourable step. What isn't in square brackets is a gas. Each gas is the one written molecule, though some would condense or form dimers, as those of Al and Ga do strongly. Plane-wave PAW DFT, with no zero-point terms. Learned potentials proposed the structures, r²SCAN+rVV10 converged them, and any other method is a single point on those. RPBE has no dispersion term, so can put a state that dispersion binds, as it does a large adsorbed molecule, far too high. This sort missed our check against whether acetylacetone etches oxide powders continuously, a little or not at all, which tests only an order. Over 9 cases, the energy of an atom's whole removal from one flat face in r²SCAN+rVV10 put 7 of 20 like pairs (35%) in the measured order, where the mark was 75% and chance gives 50%. So these energies alone don't tell which oxides an acid etches. No other acid was tested. Split afterwards, 4 of 6 pairs of one valence were right, but only 3 of the other 14. The likely reason is that these energies lack the entropy of the gas that is used up, and so favour a metal that takes more ligands. With two or more ligands on the atom, one search alone can miss a far lower form. "], "members": [{"member": "In₂O₃", "note": "[surface] + CH₃SH → [In with 1 SCH₃, 1 H]. With 1 SCH₃, 1 of the surface's own O has changed site. That state's energy includes this, on which the methods can differ much. By DFT, the surface with 1 SCH₃ on its In atom and 1 H on its O atoms is metastable by about 0.7 eV.", "r²SCAN+rVV10": -1.73, "HSE06-D3(BJ)": -1.84, "rev-vdW-DF2": -1.49, "RPBE": -0.81, "ωB97M-V": -1.73}, {"member": "Y₂O₃", "note": "[surface] + CH₃SH → [Y with 1 SCH₃, 1 H]. With 1 SCH₃, 1 of the surface's own O has changed site. That state's energy includes this, on which the methods can differ much. By a learned potential, the surface with 1 SCH₃ on its Y atom and 1 H on its O atoms is metastable by about 0.6 eV.", "r²SCAN+rVV10": -2.04, "HSE06-D3(BJ)": -2.16, "rev-vdW-DF2": -1.81, "RPBE": -1.23, "ωB97M-V": -2.1}], "agreement": {"margin": 0.03, "all methods but RPBE": {"on_each_member's_sign": {"agree": 2, "disagree": 0}, "on_each_pair's_order": {"agree": 1, "disagree": 0}}, "all methods": {"on_each_member's_sign": {"agree": 2, "disagree": 0}, "on_each_pair's_order": {"agree": 1, "disagree": 0}}, "HSE06-D3(BJ) against r²SCAN+rVV10": {"on_each_member's_sign": {"agree": 2, "disagree": 0}, "on_each_pair's_order": {"agree": 1, "disagree": 0}, "mean_difference": -0.115, "mean_absolute_difference_as_percent_of_the_mean_size": 6.1, "mean_absolute_difference_in_changes_between_members_as_percent_of_their_mean_size": 3.2}, "rev-vdW-DF2 against r²SCAN+rVV10": {"on_each_member's_sign": {"agree": 2, "disagree": 0}, "on_each_pair's_order": {"agree": 1, "disagree": 0}, "mean_difference": 0.235, "mean_absolute_difference_as_percent_of_the_mean_size": 12.5, "mean_absolute_difference_in_changes_between_members_as_percent_of_their_mean_size": 3.2}, "ωB97M-V against r²SCAN+rVV10": {"on_each_member's_sign": {"agree": 2, "disagree": 0}, "on_each_pair's_order": {"agree": 1, "disagree": 0}, "mean_difference": -0.03, "mean_absolute_difference_as_percent_of_the_mean_size": 1.6, "mean_absolute_difference_in_changes_between_members_as_percent_of_their_mean_size": 19.4}, "RPBE against r²SCAN+rVV10": {"on_each_member's_sign": {"agree": 2, "disagree": 0}, "on_each_pair's_order": {"agree": 1, "disagree": 0}, "mean_difference": 0.865, "mean_absolute_difference_as_percent_of_the_mean_size": 45.9, "mean_absolute_difference_in_changes_between_members_as_percent_of_their_mean_size": 35.5}}}]}